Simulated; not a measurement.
{"formula": "Sc3Co8In", "space_group": "P3m1", "property": "magnetocrystalline anisotropy and orbital moments", "method": {"name": "r²SCAN with spin–orbit coupling, in the projected form, by second variation, summed by tetrahedra, without the spins' canting", "program": "dft", "known_error": "On 20 ferromagnetic metals in our tests, given their measured structures and orders, it had the measured easy direction for 16 and the anisotropy constant within a factor of two for 10, but another order can reverse its sign. r²SCAN has no unique form for spins that can tilt. On 60 random magnets with small cells, in the DFT code but with smearing, older PAW data and coarser k-meshes, the spin–orbit part in its multicollinear form, which we trust less, differed from the projected form's by a median of 21%, and had the other sign for 6."}, "notes": ["The anisotropy field is 2K/M, the magnetic hardness is √(K/μ₀M²), and the bound on the energy product is for a coercivity as large as that field.", "The anisotropy is for 0 K, and includes the dipolar energy. We haven't tested the orbital moments against measurements.", "An element's sites are numbered as they come in the structure.", "The remaining notes are on the crystal's structure and ground state.", "r²SCAN puts the magnetic metals Cr, Fe and Co too low in energy beside many of their compounds, so one that has been made can seem unstable, most of all where that element is among its competing phases.", "r²SCAN can give a metal moments that are too large, or that the real one lacks, and can choose the wrong order."], "values": {"anisotropy_constant_MJ_per_m3": 1.07, "anisotropy_energy_meV_per_magnetic_atom": 0.14, "easy_axis": "c", "direction_is_clear_of_the_k_point_error": true, "anisotropy_field_T": 3.4, "magnetic_hardness_parameter": 1.48, "bound_on_the_energy_product_kJ_per_m3": 123, "spin_magnetisation_T": 0.79, "orbital_moments_μB": {"spins along c": {"Sc1": -0.016, "Sc2": -0.015, "Sc3": -0.018, "Co1": 0.109, "Co2": 0.11, "Co3": 0.09, "Co4": 0.092, "In": 0.003}, "spins along a": {"Sc1": -0.019, "Sc2": -0.014, "Sc3": -0.015, "Co1": 0.089, "Co2": 0.092, "Co3": 0.086, "Co4": 0.085, "In": 0.004}}}, "structure": {"cell": {"a": 4.852, "c": 8.108}, "sites": [["Sc", "1a", 0, 0, 0], ["Sc", "1a", 0, 0, 0.3788], ["Sc", "1b", "1/3", "2/3", 0.5133], ["Co", "1c", "2/3", "1/3", 0.4382], ["Co", "1c", "2/3", "1/3", 0.9458], ["Co", "3d", 0.4989, 0.5011, 0.1934], ["Co", "3d", 0.8341, 0.1659, 0.6901], ["In", "1b", "1/3", "2/3", 0.8814]], "relaxed_in": "r²SCAN", "starting_structure": "a calculated one from the Alexandria database"}, "ground_state": {"method": "r²SCAN", "program": "dft", "energy_above_hull_meV_per_atom": 3, "magnetic_order": "ferromagnetic"}, "notes_on_the_results": {"notes": ["Spin–orbit coupling is added to the collinear state by second variation. In r²SCAN the spin moments within atomic spheres are Sc1 −0.36, Sc2 −0.41, Sc3 −0.36, Co1 1.69, Co2 1.75, Co3 1.72, Co4 1.81 μB. The magnetic atoms are taken to be those of Co1, Co2, Co3 and Co4.", "The easy axis is c. Spins at right angles to it, along a, cost 0.138 meV per magnetic atom more, so K = 1.07 MJ/m³, to within about 0.05 from the k-points and how they are summed.", "In meV per magnetic atom, the energy along a less that along c is made of +0.134 from spin–orbit coupling in second variation with smearing, +0.005 from removing the smearing and −0.001 from the dipolar fields between the atoms (without a sample's shape). Half the change in each element's spin–orbit energy is Sc +0.000, Co +0.134, In −0.001. That splits what two elements cause together equally between them, and would add up to the first part if second order were exact.", "Orbital moments are means over a site's atoms, projected on orthogonalised (Löwdin) atomic orbitals, in second variation, and positive where parallel to the atom's spin.", "The dipolar part is summed over the spin density of the run without spin–orbit coupling. It leaves out each atom's field on itself, taking an atom to be all the points that lie nearest to it.", "In its projected form, r²SCAN sees the spin density only along the direction that is being tested, so a tilt of the spins away from that direction has no exchange field. Symmetry lets the spins cant when they lie along some of these directions. The projected form leaves out the energy of that canting, which can exceed the whole anisotropy, and reverse its sign.", "The finest k-mesh has 2,304 points. The directions' energies are summed on it by tetrahedra, which have no smearing but converge more slowly with the k-mesh. The density, the spin and orbital moments and the elements' shares have a Gaussian smearing of 0.1 eV. The PAW data and the cutoff, of 561 eV, are the defaults of the DFT code."]}, "run_times": {"this_property": ["r²SCAN single point (12 atoms, 288 k-points, spin-polarised): 59 s on 4 vCPUs (Intel Xeon).", "NumPy and SciPy, dipolar sum over the spin density: 7 s on 4 vCPUs (Intel Xeon).", "r²SCAN single point with force-theorem magnetic anisotropy, continued from the converged state (12 atoms, 288 k-points, 2,304-point k-mesh for the non-self-consistent bands, spin-polarised): 7.4 min on 4 vCPUs (Intel Xeon).", "Together these used 34 vCPU-minutes."]}}